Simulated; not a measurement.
{"formula": "CuAlO2", "space_group": "P6_3/mmc", "property": "point defect", "of": {"defect": "Al vacancy"}, "method": {"name": "r²SCAN supercell at one k-point, searched from several starting structures in PBEsol, corrected for its size, and set against HSE06's band edges", "program": "VASP 6.6.1, with our DFT code for the band edges and the permittivity, and pydefect 0.10.1 for the correction", "known_error": "This sort of defect wasn't checked systematically, but donors' levels deeper than 0.1 eV were 0.4 eV from measured ones on average, and anion vacancies' 0.6 eV, and localised holes were up to 0.8 eV too deep; formation energies were 0.5 eV off for Schottky and Frenkel pairs, nearly all in halides, and a like calculation of neutral oxygen vacancies was 0.8 eV off."}, "notes": ["Charges from +1 to −3 were calculated, in a supercell of 96 atoms whose images lie 9.9 Å apart. There, at one mean-value k-point, away from Γ, VASP relaxed 23 defect structures with PBEsol, and then, with r²SCAN, the best at each charge that the defect held. A relaxation stops, often at its first step in the second functional, once it is predicted to gain under 4 meV more in the first or 8 meV in the second, and that gain is counted. One that runs out of steps may have up to 50 meV left. The size correction (after Kumagai and Oba) uses a static permittivity of 6.7 to 10.2 by axis.", "At a charge of −1 or above, the vacancy's holes can bond the anions around it in many ways. So further starting structures brought those anions together, or moved one towards the empty site. The most promising new structures, if any, were also relaxed in r²SCAN, and count where it finds them clearly lower. A still lower one isn't ruled out.", "The remaining notes are on the crystal's structure and ground state.", "r²SCAN puts Cu's and Ag's filled d levels too high, so such a compound's gap is typically 0.8 to 1.5 eV too narrow, and can close."], "caution": "Some of these results are doubtful; see the notes after them.", "values": {"host_band_gap_eV": 3.49, "stable_charges": [-1, -2, -3], "further_charges_may_be_stable": true, "transition_levels": [{"charges": "-1/-2", "above_valence_band_eV": null, "below_conduction_band_eV": null}, {"charges": "-2/-3", "above_valence_band_eV": 1.32, "below_conduction_band_eV": 2.17, "kind": "hole localised at the defect"}], "formation_energy_with_fermi_level_at_valence_band_top_eV": {"-1": null, "-2": 6.0, "-3": 7.33}, "formation_energy_with_fermi_level_in_mid_gap_eV": 2.09, "growth_for_these_energies": {"favours_the_defect": "most", "chemical_potentials_from_elements_at_0_K_eV": {"Al": -6.28}, "in_equilibrium_with": ["solid Al₂O₃ from the Materials Project", "solid CuO from the Materials Project"]}, "opposite_growth": {"chemical_potentials_from_elements_at_0_K_eV": {"Al": -5.64}, "in_equilibrium_with": ["elemental Cu", "solid Al₂O₃ from the Materials Project"], "adds_to_formation_energy_eV": 0.64}, "unpaired_electrons": {"-2": 1, "-3": 0}}, "structure": {"cell": {"a": 2.845, "c": 11.295}, "sites": [["Cu", "2c", "1/3", "2/3", 0.25], ["Al", "2a", 0, 0, 0], ["O", "4f", "1/3", "2/3", 0.0853]], "relaxed_in": "r²SCAN", "starting_structure": "a measured one from the Crystallography Open Database"}, "ground_state": {"method": "r²SCAN", "program": "our DFT code", "energy_above_hull_meV_per_atom": 0, "magnetic_order": "none"}, "notes_on_the_results": {"notes": ["Aligned by the mean electrostatic potential, HSE06's valence-band top lies 0.86 eV below r²SCAN's, and its conduction-band bottom 0.35 eV above r²SCAN's, whose gap is 2.28 eV with the supercell's settings. Unless it is said below, a deep level stays put while those edges move, so its depth changes by that edge's shift.", "The level (−1/−2) isn't given: a further hole may well be held like the one before it, but this method can't show how deeply. At the level (−2/−3) the hole is localised on and around one Cu (one with 2 O neighbours). Its energy is taken from the orbital that it empties, in the distorted cell with that orbital filled, since r²SCAN would spread it out, and moves with the valence-band top from r²SCAN to HSE06. In our tests holes that spread this far over their neighbours came out 0.2 to 0.3 eV too deep in a cell of the usual size. It isn't known whether the defect can turn positive.", "At a charge of −3, its 6 nearest O (at first 1.90 Å away) move about 0.2 Å outwards. At a charge of −2 the defect has the localised hole. 23% of its orbital is on one Cu, with 41% in all on four more Cu, up to 4.9 Å away. The first Cu's 2 bonds to O, of 1.79 to 1.87 Å, shorten by 0.01 Å.", "The following capture's numbers are only for information, and aren't settled, since the carrier is loosely trapped, and in GaN such a one's emission came out 0.8 eV too low. At a charge of −2 the defect can capture an electron from the conduction-band bottom, which frees 2.17 eV. The atoms then move, by 0.4 amu^½ Å in mass-weighted distance, and give 0.18 eV to phonons, so the emission peaks at 1.99 eV. Of that relaxation, 0.12 eV is the correction for the cell's size, mostly for the ions' polarisation beyond it. The motion and its forces are only those within the cell. They relax too little within the cell for the phonons' energy to be told from noise, but by a classical estimate the band is 0.23 eV wide at half its height at 300 K. As it came, that energy is 100 meV, for a Huang–Rhys factor of 1.8, which is only for information. The two states' parabolas cross 5.4 eV up, which is the classical barrier to capture without light. Any error in HSE06's gap passes into these energies.", "These further numbers aren't settled. A state at a charge of −1 isn't counted, since this method can't put a further, loosely held hole on the same footing as the trapped first one. If it is counted, then by r²SCAN's own states, at −1, −2 and −3, without the trapped one, (−1/−2) lies 0.62 eV above the valence-band top. A carrier in a wide orbital is counted from its band edge there, and moves with it from r²SCAN to HSE06. The energy of so spread a hole depends on the cell. At its one k-point, the perfect crystal's highest filled level lies 0.02 eV below the valence-band top.", "With the Fermi level at the valence-band top, Cu on Al's site and a distant vacancy of Cu together cost 3.2 eV less, so there this vacancy may turn into such a pair. Whether a charge more positive than −1 is stable isn't known, since that turns on an energy that this method can't give.", "These numbers aren't settled, and are only for information. With the Fermi level at the valence-band top, the formation energy came out at 5.50 eV or less at a charge of 0 and 5.75 eV or less at −1. A bound isn't a run's energy, but that of the next charge with a weakly bound carrier added.", "O₂ is taken as no richer than at 1000 K and 1 bar, and all else is at 0 K. With the Fermi level less than 1.05 eV below the conduction-band bottom its energy is below zero, so it would form until it had pushed the Fermi level back.", "The size correction reaches 2.7 eV, so the energy at a charge of −3 is less sure. HSE06 often makes so wide a gap too narrow, by a few tenths of an eV or, in the widest, by over 2 eV, so levels may lie further from one edge or both than is given, and one just inside the true gap may be missed. The edges' error also passes into the formation energies of charged states, and of those with a shallow or localised carrier."]}, "run_times": {"this_property": ["Our DFT code, r²SCAN single point (8 atoms, 128 k-points): 3 s on 4 vCPUs (AMD EPYC 9R45).", "Our DFT code, HSE06 single point with band energies (8 atoms, 128 k-points, bands at 4 k-points): 19 s on 16 vCPUs (Intel Xeon).", "Our DFT code, r²SCAN single point with band energies (8 atoms, 300 k-points, bands at 4 k-points): 5 s on 4 vCPUs (Intel Xeon 6975P-C).", "Our DFT code, r²SCAN DFPT Γ-point phonons, permittivity and Born charges with their ground state (8 atoms, 300 k-points, further k-points of its own for the field's response): 28 s on 4 vCPUs (AMD EPYC 9R45).", "pydefect, finite-size charge corrections, 29 runs: 2 to 5 s each on 4 vCPUs, summing to 85 s.", "Its runs, timed or not, include those on the perfect crystal, and any on an element, but not those behind its hull of competing phases."]}}